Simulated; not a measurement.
{"formula": "(H3O)PF6", "space_group": "P-1", "property": "band gap", "method": {"name": "HSE06, without phonons or spin–orbit coupling, but for the values that name the coupling", "program": "dft", "known_error": "In our tests on crystals of molecules or rare-gas atoms, HSE06's gap was 2 to 4.6 eV narrower than our G₀W₀'s and 3.8 narrower than one measured band gap, though 0.3 above one edge of absorption."}, "notes": ["Coordinates of k are in the reciprocal axes of the conventional cell."], "structure": {"cell": {"a": 4.586, "b": 6.245, "c": 7.132, "alpha": 87.69, "beta": 86.99, "gamma": 78.93}, "sites": [["H", "2i", 0.0707, 0.134, 0.1762], ["H", "2i", 0.1105, 0.3752, 0.2369], ["H", "2i", 0.0965, 0.761, 0.6312], ["P", "2i", 0.4714, 0.7642, 0.2566], ["O", "2i", 0.0257, 0.7297, 0.7611], ["F", "2i", 0.2426, 0.8939, 0.1022], ["F", "2i", 0.1977, 0.8222, 0.4156], ["F", "2i", 0.3555, 0.5408, 0.2161], ["F", "2i", 0.3172, 0.361, 0.5865], ["F", "2i", 0.274, 0.2925, 0.9039], ["F", "2i", 0.4289, 0.0101, 0.7048]], "relaxed_in": "r²SCAN+rVV10", "starting_structure": "a guess, made by putting other elements into another crystal's structure, and relaxing or resizing it with learned potentials"}, "values": {"band_gap_eV": 9.8, "gap_type": "indirect, but nearly direct", "valence_top_at": "zone-boundary point k = (0, 0.5, 0.5)", "conduction_bottom_at": "Γ", "least_direct_gap_eV": 9.83, "least_direct_gap_at": "Γ", "band_gap_with_spin_orbit_eV": 9.8}, "ground_state": {"method": "r²SCAN+rVV10", "program": "dft", "energy_above_hull_meV_per_atom": 0, "band_gap_eV": 8.17, "magnetic_order": "none"}, "notes_on_the_results": {"notes": ["Spin–orbit coupling doesn't change the gap in r²SCAN on this structure, and so is taken not to change HSE06's."]}, "run_times": {"this_property": ["HSE06 single point with band energies (22 atoms, 36 k-points, bands at 6 k-points): 28 s on 16 vCPUs (Intel Xeon).", "r²SCAN single point (22 atoms, 48 k-points): 13 s on 4 vCPUs (Intel Xeon).", "r²SCAN single point (22 atoms, 192 k-points): 17 s on 16 vCPUs (Intel Xeon).", "r²SCAN single point with band energies, 2 runs (22 atoms, 48 k-points): 6 s (bands at 30 k-points) and 12 s (bands at 185 k-points) on 16 vCPUs (Intel Xeon).", "r²SCAN+SOC single point with band energies (22 atoms, 48 k-points, with a search for the band edges over many further k-points): 24 s on 16 vCPUs (Intel Xeon).", "Together these used 24 vCPU-minutes.", "Of these, the runs added for a study of the band edges with spin–orbit coupling (methods run: r²SCAN, r²SCAN+SOC) used 17 vCPU-minutes.", "A calculation may also rest on runs that weren't added for it."]}}